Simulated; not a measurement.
{"formula": "C8H4FN3O3", "space_group": "P-1", "property": "spin–orbit splittings at the band edges", "method": {"name": "r²SCAN with spin–orbit coupling", "program": "dft", "known_error": "In our tests on 11 semiconductors with no atom heavier than tellurium, r²SCAN's split-off energies were typically 5% under the measured ones (in Carrier and Wei, arXiv:cond-mat/0403409), while its gaps are usually too narrow, and its spin splittings have had only one test against measurement (Sakano et al., arXiv:1205.3005)."}, "notes": ["The bands, and so the gap, were made self-consistent with spin–orbit coupling, with no atom moved.", "The crystal has an inversion, which with time reversal keeps every level twofold, so no band's spins are split.", "Coordinates of k are in the reciprocal axes of the conventional cell.", "The remaining notes are on the crystal's structure and ground state.", "In a crystal of molecules, the gap in r²SCAN+rVV10 was typically 35 to 45% narrower than by G₀W₀ in our tests."], "structure": {"cell": {"a": 5.507, "b": 8.113, "c": 8.624, "alpha": 80.34, "beta": 89.39, "gamma": 80.54}, "sites": [["C", "2i", 0.0018, 0.1282, 0.2784], ["C", "2i", 0.0278, 0.2097, 0.1175], ["C", "2i", 0.0986, 0.3568, 0.8103], ["C", "2i", 0.0949, 0.7372, 0.155], ["C", "2i", 0.127, 0.8116, 1.0014], ["C", "2i", 0.2171, 0.3085, 0.083], ["C", "2i", 0.2507, 0.3806, 0.9265], ["C", "2i", 0.3341, 0.2657, 0.3407], ["H", "2i", 0.1577, 0.1038, 0.4983], ["H", "2i", 0.2737, 0.885, 0.9734], ["H", "2i", 0.3926, 0.4583, 0.8951], ["H", "2i", 0.4491, 0.2847, 0.4355], ["O", "2i", 0.1449, 0.9696, 0.6793], ["O", "2i", 0.2635, 0.6667, 0.4047], ["O", "2i", 0.3996, 0.8635, 0.2422], ["N", "2i", 0.1625, 0.1658, 0.3835], ["N", "2i", 0.2631, 0.7573, 0.2755], ["N", "2i", 0.3681, 0.3375, 0.1974], ["F", "2i", 0.1404, 0.4251, 0.6635]], "relaxed_in": "r²SCAN+rVV10", "starting_structure": "a measured one from the Crystallography Open Database"}, "values": {"r²SCAN_gap_without_the_coupling_eV": 2.32, "r²SCAN_gap_with_the_coupling_eV": 2.32, "valence_top_at": "Γ", "conduction_bottom_at": "near k = (0.31, 0.48, −0.21)", "valence_spin_splitting_meV": 0, "valence_spin_splitting_coefficient_α_eV_Å": 0, "conduction_spin_splitting_meV": 0, "conduction_spin_splitting_coefficient_α_eV_Å": 0}, "ground_state": {"method": "r²SCAN+rVV10", "program": "dft", "energy_above_hull_meV_per_atom": 382, "magnetic_order": "none"}, "notes_on_the_results": {"notes": ["Without the coupling, neither edge is a threefold level that lies clear of the other bands, so no split-off energy is given.", "The remaining notes are on the crystal's structure and ground state.", "Its volume ends 7% smaller than in the measured structure from which it began. The calculation leaves out thermal and zero-point expansion."]}, "run_times": {"this_property": ["r²SCAN single point, 2 runs (38 atoms): 8 s (24 k-points) and 13 s (112 k-points) on 16 vCPUs (AMD EPYC).", "r²SCAN single point with band energies, 3 runs (38 atoms, 24 k-points): from 7 s (bands at 15 k-points) to 20 s (bands at 125 k-points) on 16 vCPUs, summing to 36 s.", "r²SCAN+SOC single point with band energies (38 atoms, 24 k-points, with a search for the band edges over many further k-points): 19 s on 16 vCPUs (AMD EPYC).", "Together these used 20 vCPU-minutes."]}}